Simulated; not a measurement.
{"formula": "Y3HfN4", "space_group": "Cmmm", "property": "surface energy and work function", "of": {"face": "(0 1 0)", "terminations": ["N, with 2 Y at 0.10 Å beneath it as cut", "YHfN2, with N at 2.29 Å beneath it as cut"]}, "method": {"name": "r²SCAN on a slab", "program": "dft", "known_error": "In our r²SCAN tests, work functions were 0.2 eV too low on average and up to 0.7 (37 faces of 16 crystals), and five elements' mean surface energies within 21% of measurement; compounds' are untested."}, "notes": ["The surface stress is rough: in our test on one face of a metal, it went from 0.8 to 1.9 N/m with the mesh and the thickness.", "The cut breaks 17.5 Y–Hf (3.38 Å), 17.5 Y–Y (3.38 Å), 13.1 Y–N (2.39 to 2.49 Å) and 4.4 Hf–N (2.29 Å) bonds per nm², for the two new faces together.", "The slab's two sides differ, so its energy and stress are their means, and any pair of numbers is in the order of the terminations.", "The slab is bare and stoichiometric. A learned potential (PET-OMat) chose its cut and starting positions, from which r²SCAN relaxed it, with its middle held. A reconstruction may have been missed, and no other thickness was tried.", "The values leave out spin–orbit coupling."], "values": {"mean_surface_energy_J_per_m2": 1.27, "work_function_eV": [1.4, 1.95], "mean_tensile_surface_stress_averaged_over_directions_N_per_m": 2.6, "outer_atoms_move_out_from_slab_middle_A": [{"N": -0.17}, {"N": 0.0, "Y": -0.01, "Hf": -0.17}]}, "structure": {"cell": {"a": 6.789, "b": 9.559, "c": 3.375}, "sites": [["Y", "2a", 0, 0, 0], ["Y", "4f", 0.25, 0.25, 0.5], ["Hf", "2b", 0.5, 0, 0], ["N", "4h", 0.2673, 0, 0.5], ["N", "4i", 0, 0.2606, 0]], "relaxed_in": "r²SCAN", "starting_structure": "a calculated one from the Alexandria database", "slab": {"atoms": 24, "thickness_A": 14.3, "surface_cell": {"a": 3.38, "b": 6.79, "gamma": 90.0}}}, "ground_state": {"method": "r²SCAN", "program": "dft", "energy_above_hull_meV_per_atom": 10, "magnetic_order": "none"}, "run_times": {"this_property": ["The learned potential PET-OMat, first guess at the structure, which DFT may not use (8 atoms): 11 s on 4 vCPUs (AMD EPYC).", "The learned potential PET-OMat, screening and relaxations of candidate slabs, 3 runs (at most 112 atoms): from 27 s (1 face) to 1.7 min (13 faces) on 16 vCPUs, summing to 3.1 min.", "r²SCAN relaxation in a fixed cell (24 atoms, 66 k-points, cell with vacuum, 5 steps): 18 s on 16 vCPUs (AMD EPYC).", "r²SCAN relaxation in a fixed cell (40 atoms, 36 k-points, cell with vacuum, 5 steps): 4 s on one H100 GPU.", "r²SCAN single point, 3 runs: from 40 s to 3.3 min (both of those: 8 atoms, 1,792 k-points) on 4 vCPUs, summing to 5.2 min.", "r²SCAN single point (40 atoms, 64 k-points, cell with vacuum): 35 s on 16 vCPUs (AMD EPYC).", "r²SCAN relaxation in a fixed cell (48 atoms, 42 k-points, cell with vacuum, 6 steps): 57 s on 16 vCPUs (AMD EPYC).", "r²SCAN single point, 2 runs: 18 s (16 atoms, 960 k-points) and 64 s (48 atoms, 80 k-points, cell with vacuum) on 16 vCPUs (AMD EPYC).", "Together these used 2.0 vCPU-hours and 4 s of an H100.", "These runs were for 3 cuts of its faces together."]}}